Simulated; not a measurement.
{"material": "amorphous SiO₂/largely crystalline HfO₂ with an oxide layer of 75% La and 25% Mg", "family": "dipole layers between amorphous silica and largely crystalline hafnia", "design": {"dopant": "La", "codopant": "Mg", "share": 25}, "added_cations_1e14_per_cm2": {"La": 5.44, "Mg": 1.81}, "method": "Learned potentials made this structure. NEP89 quenched the two films, and PET-MAD relaxed them, and then, with every mass set to 25 u, melted the middle of the stack at 5000 K, held it at 3200 K for 4.5 ps, cooled it to 1400 K in 9 ps and then to 100 K, and relaxed it. r²SCAN at 500 eV (PAW, Γ point, dipole correction) then relaxed it for up to 12 steps, towards 0.12 eV/Å. Atoms tagged 0 stayed where the potentials put them, and those tagged 2 moved as one body. The undoped stacks' and crystalline oxides' values were calculated beforehand in the DFT code, with the same PAW files. A threshold shift is the vacuum step of a blank, which is the same stack with a layer of HfO₂, less this stack's.", "check_against_measurements": "This method missed its check: for six elements, differences between mean shifts were 0.32 V off, where 0.25 was allowed and predicting no change gives 0.44. That supports a large change's direction, and not its size. The other quantities are unchecked.", "limits": "There is no silicon channel, gate metal or fixed charge, and the layer was put at the interface by hand. The potentials have no explicit long-range electrostatics. PET-MAD's energies favour large dipoles more than r²SCAN's do, so it probably exaggerates differences between layers. The slab's free faces can set its gap. The melt's height is fixed by an assumed volume for each oxide, which the added thickness mostly repeats.", "note": "This is one small glass. Its step scatters from glass to glass by 0.6 to 1.2 V, depending on the layer, so only the mean of many is a prediction. A state's shares are as the DFT code divides it among the atoms, and another division would give other shares.", "zero_of_the_shifts": "The blank only adds HfO₂ to HfO₂, which should shift nothing, yet its vacuum step lies 0.26 ± 0.05 V from that of the stack with no layer, for an unknown cause. So the zero of these shifts is unsure by about that much, and those from the blank were mostly more negative than the measured ones.", "threshold_shift_of_all_cells_V": {"mean": -0.544, "standard_error": 0.069, "cells": 126, "mean_from_the_stack_with_no_layer": -0.279}, "r2SCAN": {"vacuum_step_hafnia_less_silica_eV": -1.203, "slab_gap_eV": 4.24, "highest_filled_state_shares": {"O": 0.95, "Si": 0.0, "Hf": 0.04, "La": 0.0, "Mg": 0.0}, "lowest_empty_state_shares": {"O": 0.06, "Si": 0.01, "Hf": 0.0, "La": 0.93, "Mg": 0.0}, "threshold_shift_V": -0.368, "largest_force_left_eV_per_angstrom": 0.097, "dopants": {"La": {"effective_coordination_number": 4.6, "oxygen_bond_angstrom": 2.369, "share_of_its_oxygens_on_Si": 0.59, "share_of_its_oxygens_on_Hf": 0.44}, "Mg": {"effective_coordination_number": 4.56, "oxygen_bond_angstrom": 2.066, "share_of_its_oxygens_on_Si": 0.2, "share_of_its_oxygens_on_Hf": 0.8}}, "Si_O_Si_bridges": 40, "oxygens_on_one_Si": 16, "O_O_bonds": 0}, "structure_from_the_learned_potentials": {"cell_angstrom": [10.5, 10.5, 29.0], "elements": "O Si Si O O Si Si O O Si O O O O O O Si Si O O O O O Si O O O O O Si O O Si Si Si O O O O O Si O Si O O Si O Si O O O O O O Si Si Si O Si O Si O O O O O Si Si Si O O O O O O O Hf O O Hf Hf O Hf O Hf O O Hf O O O Hf O O Hf O Hf O O Hf O O O O Hf O O O Hf Hf O O O Hf O Hf O Hf O O O Hf O Hf O Hf O O O Hf O O Hf O O Hf O Hf O O O Hf O O O La O La O O O Mg O La O O O O O La Mg La La", "tags": "0111011010010010000011001111000001011000110100110100011000110100110110001221211212112121121222211112112222122112222121112112211212111221221121221111111111111111111", "positions_angstrom": [[3.617, 1.126, 7.319], [8.13, 3.856, 14.491], [8.106, 10.276, 12.326], [8.93, 0.198, 10.895], [2.63, 7.328, 5.493], [6.833, 7.338, 11.681], [2.268, 9.448, 10.561], [6.095, 4.151, 5.73], [0.603, 5.466, 13.416], [1.507, 3.139, 6.115], [9.418, 0.23, 5.946], [9.751, 8.219, 10.434], [2.141, 4.634, 5.876], [0.182, 6.115, 5.938], [6.438, 2.87, 9.985], [10.441, 2.784, 5.783], [6.279, 2.517, 5.92], [1.749, 6.162, 6.269], [7.219, 9.412, 6.798], [8.988, 1.961, 7.869], [3.827, 9.336, 9.969], [6.06, 0.716, 15.028], [2.459, 2.173, 5.219], [8.832, 9.543, 6.899], [7.075, 1.032, 12.555], [7.06, 6.49, 12.978], [2.28, 7.484, 13.55], [3.657, 2.756, 16.343], [9.32, 8.074, 6.503], [2.61, 7.685, 8.588], [4.846, 8.746, 6.26], [6.202, 2.205, 7.519], [6.778, 5.261, 6.72], [0.669, 7.633, 16.431], [9.443, 6.507, 6.874], [0.908, 10.296, 10.07], [4.488, 1.876, 13.372], [1.699, 2.822, 7.71], [9.465, 6.393, 8.506], [7.808, 2.2, 5.468], [10.247, 4.617, 12.331], [5.284, 7.462, 11.205], [3.26, 8.761, 6.036], [1.827, 7.977, 9.991], [5.09, 1.649, 5.203], [9.194, 1.832, 6.245], [2.871, 1.748, 9.872], [1.948, 6.04, 14.186], [9.324, 9.931, 8.398], [7.657, 6.754, 10.404], [3.969, 6.852, 8.902], [2.619, 8.9, 7.514], [6.53, 4.688, 8.22], [8.972, 2.69, 15.227], [6.066, 1.66, 13.717], [3.077, 2.262, 8.346], [6.088, 8.315, 7.166], [6.265, 6.781, 6.675], [9.236, 6.714, 10.078], [9.894, 5.547, 10.996], [3.602, 1.123, 5.688], [0.424, 3.276, 11.741], [8.343, 5.433, 6.376], [1.749, 6.509, 7.876], [9.07, 10.02, 13.577], [0.861, 9.004, 15.559], [5.746, 3.326, 8.597], [9.882, 9.73, 9.895], [4.784, 7.99, 9.788], [5.972, 8.356, 8.798], [3.092, 10.142, 5.186], [4.138, 3.494, 8.446], [1.7, 4.479, 18.243], [0.366, 7.919, 21.791], [0.415, 9.67, 23.746], [6.612, 8.314, 18.043], [1.781, 9.669, 22.271], [6.715, 4.049, 18.039], [7.945, 9.749, 16.347], [7.029, 2.662, 22.289], [5.408, 7.897, 19.699], [5.618, 0.917, 21.801], [8.133, 2.646, 18.613], [1.548, 6.236, 20.152], [9.621, 4.413, 23.381], [1.752, 0.888, 14.254], [8.473, 9.666, 23.811], [5.405, 4.4, 19.593], [6.036, 7.949, 15.349], [8.141, 4.412, 22.002], [9.391, 4.134, 18.055], [7.029, 6.163, 22.289], [3.216, 9.667, 23.805], [8.475, 6.166, 23.811], [1.78, 2.668, 22.268], [9.567, 9.467, 19.51], [2.909, 9.665, 18.508], [9.576, 6.261, 19.524], [9.41, 1.03, 17.991], [7.033, 9.664, 22.284], [1.728, 0.829, 18.084], [4.295, 2.631, 19.421], [5.659, 2.662, 23.761], [5.614, 4.412, 21.803], [1.779, 6.169, 22.27], [2.895, 7.919, 21.987], [6.699, 6.186, 19.985], [8.144, 7.914, 21.997], [9.619, 7.915, 23.381], [2.879, 6.135, 18.537], [4.189, 6.139, 20.046], [5.615, 7.908, 21.802], [8.474, 2.662, 23.814], [9.622, 0.915, 23.38], [5.66, 6.16, 23.762], [2.29, 9.403, 14.105], [0.364, 4.417, 21.789], [5.368, 0.941, 19.653], [4.361, 5.029, 17.824], [6.782, 9.688, 20.154], [0.417, 2.668, 23.746], [0.218, 4.35, 19.601], [6.761, 2.68, 20.196], [4.362, 4.416, 23.383], [5.659, 9.664, 23.752], [0.186, 7.838, 19.782], [1.331, 7.887, 17.957], [2.898, 0.916, 21.985], [9.52, 2.594, 20.052], [4.363, 7.915, 23.383], [9.615, 7.318, 16.579], [6.844, 1.017, 18.23], [0.33, 0.975, 19.612], [2.894, 4.421, 21.987], [0.415, 6.166, 23.747], [7.966, 9.86, 18.395], [0.369, 0.922, 21.789], [4.364, 0.915, 23.381], [7.788, 5.168, 15.377], [1.504, 2.622, 20.085], [8.146, 0.914, 21.994], [5.733, 9.632, 16.244], [3.217, 2.667, 23.798], [3.217, 6.169, 23.802], [3.914, 7.906, 18.15], [2.415, 2.013, 12.059], [7.313, 8.891, 12.034], [4.847, 4.41, 15.625], [3.808, 9.763, 15.253], [3.116, 4.967, 14.206], [2.435, 9.948, 12.079], [2.751, 2.722, 18.135], [1.544, 6.416, 15.789], [8.615, 2.585, 9.9], [8.836, 4.198, 13.035], [4.513, 0.123, 17.733], [6.641, 3.16, 14.115], [4.2, 9.713, 20.044], [1.535, 9.638, 20.112], [7.982, 5.992, 17.79], [3.587, 1.276, 15.178], [8.073, 7.68, 14.614], [9.883, 0.701, 15.568]]}, "structure_after_r2SCAN": {"cell_angstrom": [10.5, 10.5, 29.0], "elements": "O Si Si O O Si Si O O Si O O O O O O Si Si O O O O O Si O O O O O Si O O Si Si Si O O O O O Si O Si O O Si O Si O O O O O O Si Si Si O Si O Si O O O O O Si Si Si O O O O O O O Hf O O Hf Hf O Hf O Hf O O Hf O O O Hf O O Hf O Hf O O Hf O O O O Hf O O O Hf Hf O O O Hf O Hf O Hf O O O Hf O Hf O Hf O O O Hf O O Hf O O Hf O Hf O O O Hf O O O La O La O O O Mg O La O O O O O La Mg La La", "tags": "0111011010010010000011001111000001011000110100110100011000110100110110001221211212112121121222211112112222122112222121112112211212111221221121221111111111111111111", "positions_angstrom": [[3.617, 1.126, 7.319], [8.239, 3.73, 14.368], [8.186, 10.243, 12.23], [8.981, 0.186, 10.828], [2.63, 7.328, 5.493], [6.847, 7.338, 11.592], [2.335, 9.581, 10.43], [6.095, 4.151, 5.73], [0.47, 5.562, 13.32], [1.507, 3.139, 6.115], [9.418, 0.23, 5.946], [9.808, 8.214, 10.434], [2.141, 4.634, 5.876], [0.182, 6.115, 5.938], [6.414, 2.879, 9.995], [10.441, 2.784, 5.783], [6.279, 2.517, 5.92], [1.749, 6.162, 6.269], [7.219, 9.412, 6.798], [8.988, 1.961, 7.869], [3.894, 9.396, 9.89], [6.14, 0.546, 14.862], [2.459, 2.173, 5.219], [8.832, 9.543, 6.899], [7.174, 1.009, 12.44], [7.22, 6.388, 12.776], [2.393, 7.373, 13.194], [3.735, 2.71, 16.055], [9.32, 8.074, 6.503], [2.61, 7.685, 8.588], [4.846, 8.746, 6.26], [6.202, 2.205, 7.519], [6.778, 5.261, 6.72], [0.895, 7.465, 16.111], [9.443, 6.507, 6.874], [0.936, 10.329, 9.937], [4.608, 1.836, 13.3], [1.699, 2.822, 7.71], [9.465, 6.393, 8.506], [7.808, 2.2, 5.468], [10.247, 4.598, 12.223], [5.277, 7.487, 11.205], [3.26, 8.761, 6.036], [1.887, 8.054, 9.99], [5.09, 1.649, 5.203], [9.194, 1.832, 6.245], [2.888, 1.705, 9.857], [2.002, 5.943, 13.824], [9.324, 9.931, 8.398], [7.631, 6.852, 10.255], [3.969, 6.852, 8.902], [2.619, 8.9, 7.514], [6.53, 4.688, 8.22], [9.068, 2.581, 15.131], [6.17, 1.562, 13.622], [3.077, 2.262, 8.346], [6.088, 8.315, 7.166], [6.265, 6.781, 6.675], [9.217, 6.742, 10.043], [9.81, 5.526, 10.933], [3.602, 1.123, 5.688], [0.565, 3.343, 11.659], [8.343, 5.433, 6.376], [1.749, 6.509, 7.876], [9.227, 9.979, 13.407], [0.979, 8.823, 15.215], [5.746, 3.326, 8.597], [9.934, 9.722, 9.855], [4.782, 8.005, 9.777], [5.972, 8.356, 8.798], [3.092, 10.142, 5.186], [4.138, 3.494, 8.446], [1.918, 4.394, 17.894], [0.591, 7.808, 21.415], [0.64, 9.56, 23.37], [6.77, 8.21, 17.712], [2.005, 9.558, 21.895], [6.925, 3.929, 17.704], [8.142, 9.539, 16.034], [7.254, 2.551, 21.914], [5.592, 7.783, 19.355], [5.843, 0.806, 21.425], [8.345, 2.535, 18.22], [1.779, 6.142, 19.786], [9.846, 4.302, 23.006], [1.919, 0.757, 14.227], [8.698, 9.555, 23.435], [5.611, 4.288, 19.222], [6.251, 7.755, 15.016], [8.366, 4.301, 21.627], [9.607, 4.035, 17.708], [7.254, 6.052, 21.913], [3.441, 9.556, 23.43], [8.7, 6.055, 23.435], [2.005, 2.557, 21.892], [9.784, 9.325, 19.136], [3.104, 9.562, 18.145], [9.787, 6.133, 19.215], [9.602, 0.887, 17.664], [7.257, 9.553, 21.909], [1.879, 0.698, 17.685], [4.501, 2.544, 19.072], [5.884, 2.551, 23.386], [5.839, 4.301, 21.427], [2.004, 6.058, 21.895], [3.12, 7.808, 21.611], [6.902, 6.087, 19.63], [8.369, 7.803, 21.622], [9.844, 7.804, 23.005], [3.096, 6.041, 18.162], [4.389, 6.028, 19.679], [5.84, 7.797, 21.426], [8.699, 2.551, 23.439], [9.846, 0.805, 23.004], [5.885, 6.05, 23.386], [2.456, 9.279, 13.856], [0.589, 4.306, 21.414], [5.576, 0.85, 19.277], [4.609, 4.986, 17.425], [7.003, 9.584, 19.79], [0.641, 2.557, 23.371], [0.419, 4.251, 19.234], [6.982, 2.554, 19.822], [4.587, 4.305, 23.007], [5.884, 9.554, 23.376], [0.399, 7.704, 19.422], [1.561, 7.769, 17.605], [3.123, 0.806, 21.609], [9.734, 2.478, 19.676], [4.588, 7.804, 23.007], [9.864, 7.094, 16.285], [7.038, 0.894, 17.855], [0.529, 0.853, 19.253], [3.118, 4.31, 21.611], [0.64, 6.055, 23.372], [8.176, 9.753, 18.05], [0.594, 0.811, 21.413], [4.589, 0.804, 23.006], [7.958, 5.099, 15.157], [1.726, 2.495, 19.695], [8.371, 0.804, 21.619], [5.913, 9.349, 15.987], [3.442, 2.556, 23.422], [3.442, 6.058, 23.427], [4.136, 7.827, 17.762], [2.556, 2.16, 12.097], [7.354, 8.872, 11.997], [4.818, 4.323, 15.195], [3.963, 9.484, 15.035], [3.008, 4.72, 13.627], [2.498, 10.044, 11.954], [2.9, 2.609, 17.858], [1.857, 6.296, 15.478], [8.591, 2.588, 9.911], [8.88, 3.989, 12.867], [4.629, 0.114, 17.355], [6.732, 3.055, 14.059], [4.42, 9.611, 19.66], [1.755, 9.532, 19.745], [8.151, 5.886, 17.479], [3.83, 1.022, 15.212], [8.364, 7.59, 14.335], [10.199, 0.632, 15.321]]}, "run_times": ["melt and quench of 2 cells with the learned potential PET-MAD, 64 runs (163 atoms): 2,056 to 5,463 s each on 4 vCPUs (AMD EPYC, Intel Xeon).", "r²SCAN relaxation, 126 runs (163 atoms): 130 to 1,142 s each on 16 vCPUs (AMD EPYC, Intel Xeon).", "HSE06 single point, 4 runs (163 atoms): 418 to 1,018 s each on 16 vCPUs (AMD EPYC, Intel Xeon)."]}